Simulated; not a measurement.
{"formula": "Ga4TiO8", "space_group": "C2/m", "property": "effective masses", "method": {"name": "r²SCAN without spin–orbit coupling or phonons, as the bare bands' conductivity masses, averaged over each edge's carriers at 300 K", "program": "The DFT code and BoltzTraP2 26.3.1"}, "notes": ["A carrier's mass is the harmonic mean over directions.", "The distance to the next band is the least at one k-point, among the states within 0.1 eV of the edge.", "Coordinates of k are in the reciprocal axes of the conventional cell.", "The remaining notes are on the crystal's structure and ground state.", "The gap in r²SCAN is typically 20 to 30% too narrow, by our tests."], "caution": "Some of these results are doubtful; see the notes after them.", "values": {"electron_mass_mₑ": 2.0, "electron_masses_by_direction_mₑ": {"along b": 0.88, "at 9° from c": 3.3, "at 9° from the normal to the bc plane": 11}, "electron_density_of_states_mass_mₑ": 2.1, "effective_density_of_conduction_states_at_300_K_per_cm3": 7.9e+19, "conduction_bottom_at": "Γ", "distance_to_the_next_conduction_band_eV": 0.79, "hole_mass_mₑ": 5.1, "hole_masses_by_direction_mₑ": {"at 3° from the normal to the ab plane": 3.5, "along b": 4.4, "at 3° from a": 14}, "hole_density_of_states_mass_mₑ": 6.4, "effective_density_of_valence_states_at_300_K_per_cm3": 4e+20, "valence_top_at": "near k = (0.31, 0, −0.11)", "distance_to_the_next_valence_band_eV": 0.1}, "structure": {"cell": {"a": 12.234, "b": 3.023, "c": 9.494, "beta": 124.29}, "sites": [["Ga", "4i", 0.2402, 0, 0.6362], ["Ga", "4i", 0.4643, 0, 0.2877], ["Ti", "2a", 0, 0, 0], ["O", "4i", 0.1075, 0, 0.689], ["O", "4i", 0.1657, 0, 0.2201], ["O", "4i", 0.3546, 0, 0.5406], ["O", "4i", 0.4428, 0, 0.0794]], "relaxed_in": "r²SCAN", "starting_structure": "a calculated one from the Materials Project"}, "ground_state": {"method": "r²SCAN", "program": "dft", "energy_above_hull_meV_per_atom": 5, "magnetic_order": "none"}, "notes_on_the_results": {"on_the_method": {"known_error": "We have no test on bands as narrow as its holes', whose masses depend strongly on the functional, and whose real carriers often hop as small polarons, while in our tests the electrons' masses of 12 semiconductors were 8% off HSE06's."}}, "run_times": {"this_property": ["r²SCAN single point with band energies, 5 runs (13 atoms, 81 k-points): from 5 s (bands at 111 k-points) to 11 s (bands at 258 k-points) on 16 vCPUs, summing to 43 s.", "r²SCAN single point with band energies (13 atoms, 81 k-points, bands at 1 k-point): 11 s on 4 vCPUs (AMD EPYC).", "BoltzTraP2, band interpolation and Boltzmann transport (13 atoms, 4 bands, 627 irreducible k-points): 11 s on 4 vCPUs (AMD EPYC).", "Together these used 13 vCPU-minutes."]}}